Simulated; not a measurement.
{"formula": "CsFeCl4", "space_group": "Pnma", "property": "dielectric response", "method": {"name": "r²SCAN+U+rVV10 (U = 2.5 eV on Fe) finite displacements for the vibrations and the Born charges, by forces and Berry phases, and HSE06 perturbation theory for the electronic permittivity, at 0 K, in its magnetic order", "program": "dft", "known_error": "In our tests of this method on magnetic insulators in which HSE06 gave a value, most of them with a U, the electronic permittivity was typically 5% from the measured one (12 crystals, whose mean errors reached 10%), and the static one typically 7% (15, many measured at room temperature, whose mean errors reached 21%)."}, "notes": ["Perturbation theory here doesn't take r²SCAN with spin, so the electronic permittivity is HSE06's, on the same structure.", "The indices and the reflectance, at normal incidence, hold well below the gap and above the vibrations, and the polarisability is by Clausius and Mossotti's relation. A single permittivity is a mean over directions, and the single index and the reflectance follow from the mean electronic permittivity. The principal indices are listed lowest first, and the birefringence is their spread.", "Tensors have x along a and y in the plane of a and b, and a Born tensor is that of the atom at its site's listed position, with a row for each direction of the field. An element's sites are numbered in the structure's order.", "The listed frequencies are harmonic, at Γ and transverse, with each degenerate set given once. Stability away from Γ wasn't calculated.", "The remaining notes are on the crystal's structure and ground state.", "In our tests on five chlorides and bromides, the gap in r²SCAN with a U was up to 1.5 eV too narrow.", "r²SCAN+U+rVV10 can choose the wrong magnetic order, or give one to a crystal that really has none."], "caution": "Some of these results are doubtful; see the notes after them.", "values": {"static_permittivity": null, "electronic_permittivity": 2.76, "ionic_permittivity": null, "refractive_index": 1.66, "principal_refractive_indices": [1.66, 1.663, 1.664], "birefringence": 0.004, "reflectance_below_the_gap": 0.062, "electronic_polarisability_Å3_per_formula_unit": 16.7, "static_permittivity_tensor": null, "electronic_permittivity_tensor": [[2.77, 0, 0], [0, 2.76, 0], [0, 0, 2.75]], "born_charges_e": [{"site": "Cs", "mean": 1.36, "tensor": [[1.44, 0, -0.1], [0, 1.31, 0], [-0.09, 0, 1.33]]}, {"site": "Fe", "mean": 2.31, "tensor": [[2.3, 0, 0.15], [0, 2.35, 0], [-0.06, 0, 2.29]]}, {"site": "Cl1", "mean": -0.9, "tensor": [[-1.15, 0, 0.46], [0, -0.57, 0], [0.59, 0, -0.97]]}, {"site": "Cl2", "mean": -0.91, "tensor": [[-1.41, 0, 0.61], [0, -0.49, 0], [0.57, 0, -0.81]]}, {"site": "Cl3", "mean": -0.93, "tensor": [[-0.59, 0.01, -0.06], [0, -1.3, 0.55], [0, 0.51, -0.92]]}], "infrared_active_frequencies_cm-1": [12, 18, 23, 48, 56, 59, 60, 65, 71, 79, 83, 105, 112, 112, 127, 136, 140, 146, 146, 334, 340, 372, 377, 387, 392, 407], "permittivity_that_each_adds": null, "other_optical_frequencies_cm-1": [20, 20, 22, 25, 30, 37, 38, 41, 44, 46, 48, 49, 54, 60, 61, 62, 62, 69, 70, 72, 80, 90, 107, 108, 116, 116, 119, 125, 135, 137, 140, 143, 144, 151, 335, 339, 371, 378, 379, 380, 392, 393, 401], "highest_polar_longitudinal_frequency_cm-1": 415}, "structure": {"cell": {"a": 11.643, "b": 7.02, "c": 9.254}, "sites": [["Cs", "4c", 0.1796, 0.25, 0.173], ["Fe", "4c", 0.0726, 0.25, 0.6926], ["Cl", "4c", 0.2281, 0.25, 0.5567], ["Cl", "4c", 0.4111, 0.25, 0.9311], ["Cl", "8d", 0.0824, -0.0013, 0.8353]], "relaxed_in": "r²SCAN+U+rVV10 (U = 2.5 eV on Fe)", "starting_structure": "a measured one from the Crystallography Open Database"}, "ground_state": {"method": "r²SCAN+U+rVV10", "program": "dft", "energy_above_hull_meV_per_atom": 9, "magnetic_order": "antiferromagnetic"}, "notes_on_the_results": {"notes": ["The static permittivity is too unsure to count as a result. A polar vibration, at 12 cm⁻¹, is too near zero to tell whether the crystal would distort, since for such a vibration a real frequency under 20 cm⁻¹ can't be told from an imaginary one. As calculated, the static permittivity would be 6.83 along a, 22.4 along b and 6.99 along c, with a mean of 12.1. The polar vibrations' mean frequency, weighted by what each adds and taken over inverse squares, is only roughly 14 cm⁻¹.", "The lowest optical vibration's kinetic energy is 73% Cl and 24% Cs, and the highest one's 53% Cl and 47% Fe.", "The structure's symmetry forbids piezoelectricity.", "For comparison, the crystal was relaxed again and calculated wholly in PBEsol, with a U of 3.5 eV on Fe, without dispersion forces. Its volume there is 2.7% larger. Its gap on the k-mesh is then 2.25 eV. That gives a mean electronic permittivity of 2.97 and no firm static one, with the lowest vibration at 22i cm⁻¹. That relaxation, and any run in PBEsol with phonons or Berry phases, count in this record's times, but not in its values."]}, "run_times": {"this_property": ["r²SCAN+U+rVV10 finite-difference Γ-point phonons with their ground state (24 atoms, 24 k-points, spin-polarised): 9.4 min on 16 vCPUs (AMD EPYC).", "r²SCAN+U+rVV10 single point with Berry-phase polarisation, 23 runs (24 atoms, 48 k-points, spin-polarised): 28 to 53 s each on 16 vCPUs (AMD EPYC), summing to 16 min.", "HSE06 single point (24 atoms, 8 k-points, spin-polarised): 71 s on 16 vCPUs (AMD EPYC).", "HSE06 DFPT permittivity and Born charges with their ground state (24 atoms, 8 k-points, further k-points of its own for the field's response, spin-polarised): 8.1 min on 32 vCPUs (AMD EPYC).", "PBEsol+U single point (24 atoms, 18 k-points, spin-polarised): 41 s on 4 vCPUs (AMD EPYC).", "PBEsol+U single point (24 atoms, 48 k-points, spin-polarised): 23 s on 16 vCPUs (AMD EPYC).", "PBEsol+U relaxation (24 atoms, 18 k-points, spin-polarised, 9 steps): 38 s on 16 vCPUs (AMD EPYC).", "PBEsol+U single point with band energies, 2 runs (24 atoms, 48 k-points, spin-polarised): 26 s (bands at 8 k-points) and 54 s (bands at 47 k-points) on 16 vCPUs (AMD EPYC).", "PBEsol+U DFPT Γ-point phonons, permittivity and Born charges with their ground state (24 atoms, 24 k-points, further k-points of its own for the field's response, spin-polarised): 4.3 min on 16 vCPUs (AMD EPYC).", "Together these used 13 vCPU-hours."]}}